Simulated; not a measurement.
{"formula": "Mo6Fe7", "space_group": "R-3m", "property": "vacancy", "of": {"defect": "Fe vacancy", "site": ["Fe", "3a", 0, 0, 0], "charge": 0}, "method": {"name": "r²SCAN supercell, relaxed in a fixed cell", "program": "dft", "known_error": "In 25 pure metals the vacancy's energy was 0.3 eV from the measured one on average and up to 1.1 eV off; no alloy or metallic compound was checked, and of magnetic compounds only two oxides, whose O vacancies were 0.3 and 0.9 eV too high."}, "notes": ["It is in an antiferromagnetic supercell of 104 atoms that repeats every 9.6 Å.", "An element's sites are numbered in the order in which the structure lists them.", "The remaining notes are on the crystal's structure and ground state.", "r²SCAN puts the magnetic metals Cr, Fe and Co too low in energy beside many of their compounds, so one that has been made can seem unstable, most of all where that element is among its competing phases.", "r²SCAN can give a metal moments that are too large, or that the real one lacks, and can choose the wrong order."], "caution": "Some of these results are doubtful; see the notes after them.", "structure": {"cell": {"a": 4.793, "c": 26.052}, "sites": [["Mo", "6c", 0, 0, 0.1682], ["Mo", "6c", 0, 0, 0.3499], ["Mo", "6c", 0, 0, 0.4537], ["Fe", "3a", 0, 0, 0], ["Fe", "18h", 0.1656, 0.8344, 0.7429]], "relaxed_in": "r²SCAN", "starting_structure": "a calculated one from the Materials Project"}, "values": {"formation_energy_with_its_atom_put_in_its_element_eV": 1.76, "the_same_with_no_atom_moved_eV": 2.44, "element_as": "ferromagnetic bcc Fe (space group Im-3m)", "change_of_net_moment_muB": 1.5}, "ground_state": {"method": "r²SCAN", "program": "dft", "energy_above_hull_meV_per_atom": 129, "magnetic_order": "antiferromagnetic"}, "notes_on_the_results": {"notes": ["Of the sites that DFT relaxed, the cheapest is Fe1.", "Relaxing moves the nearest atoms: 6 Fe by 0.18 Å inwards; 6 Mo by 0.05 Å outwards.", "A learned potential (PET-OMat) gave DFT its first guesses, and found no other low minimum by pushing the atoms around this vacancy. Also relaxed: Fe2, 0.15 eV higher (its largest move is Fe's 0.18 Å).", "The crystal lies above a mixture that has elemental Fe, so Fe's chemical potential in it may be above the element's, which would raise the energy by as much."]}, "run_times": {"this_property": ["The learned potential PET-OMat, relaxations of a supercell with a vacancy (103 atoms, 2 defect positions): 27 s on 16 vCPUs (AMD EPYC).", "r²SCAN relaxation in a fixed cell, 3 runs (16 k-points, spin-polarised): from 1.9 min (103 atoms, 6 steps) to 4.3 min (103 atoms, 7 steps) on 16 vCPUs, summing to 9.3 min.", "r²SCAN single point, 6 runs (spin-polarised): from 7 s (26 atoms, 64 k-points) to 11 min (103 atoms, 108 k-points) on 16 vCPUs, summing to 23 min.", "Together these used 8.7 vCPU-hours.", "Its runs, timed or not, include those on the perfect crystal, but not any shared ones behind its element's energy."]}}